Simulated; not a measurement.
{"formula": "Sr4Ru2O9", "space_group": "P321", "property": "Mössbauer parameters", "of": {"nucleus": "99Ru"}, "method": {"name": "r²SCAN", "program": "dft", "known_error": "In our tests its isomer shifts missed 11 measured ones by 0.06 mm/s on average, of a range of 1.9."}, "notes": ["The parameters are for atoms at rest. Velocities are for the γ ray of 89.4 keV. The coupling is eQVzz, for the excited level's tabulated quadrupole moment Q of +231 mb (Stone, IAEA, INDC(NDS)-0833, 2021). A site's number counts its element's sites in the structure's order.", "The hyperfine field rests on the calculated magnetic order, leaves out its orbital and dipolar parts, which can be as large, and isn't given as a value. In our tests on two oxides, with parallel spins, it was 0.9 and 2.9 times the measured one.", "The isomer shift is against Ru metal, from the density at the nucleus by a straight line that is fitted to the measured shifts of 11 sites. Four of those are complex ions, which we calculated in salts of our own choice. We haven't compared this nucleus's calculated couplings with measured ones.", "The gradients are those of the magnetic state, whose order, uneven filling of the orbitals or slight distortion can give a site a gradient or an asymmetry that the structure's symmetry forbids.", "The gradient at Ru depends on how its open d shell is filled, which spin–orbit coupling, left out here, can change. In our tests on four salts of Fe with nearly degenerate d orbitals, the splittings were mostly 1.6 to 3 times too large.", "The remaining notes are on the crystal's structure and ground state.", "r²SCAN can choose the wrong magnetic order, or give one to a crystal that really has none."], "caution": "The crystal's structure or ground state is in some doubt; see the notes after the results.", "values": {"sites": {"Ru1": {"isomer_shift_mm_per_s": 0.06, "quadrupole_coupling_mm_per_s": 0.01, "Vzz_1e21_V_per_m2": 0.168, "asymmetry": 0, "Vzz_axis": "along c", "contact_hyperfine_field_T": null}, "Ru2": {"isomer_shift_mm_per_s": 0.08, "quadrupole_coupling_mm_per_s": -0.03, "Vzz_1e21_V_per_m2": -0.37, "asymmetry": 0, "Vzz_axis": "along c", "contact_hyperfine_field_T": null}, "Ru3": {"isomer_shift_mm_per_s": 0.05, "quadrupole_coupling_mm_per_s": 0.05, "Vzz_1e21_V_per_m2": 0.7, "asymmetry": 0, "Vzz_axis": "along c", "contact_hyperfine_field_T": null}}, "mean_isomer_shift_mm_per_s": 0.06}, "structure": {"cell": {"a": 9.653, "c": 8.107}, "sites": [["Sr", "3e", 0.3239, 0, 0], ["Sr", "3f", 0.3491, 0, 0.5], ["Sr", "6g", 0.018, 0.6819, 0.2466], ["Ru", "2c", 0, 0, 0.1717], ["Ru", "2d", "1/3", "2/3", 0.0728], ["Ru", "2d", "1/3", "2/3", 0.4146], ["O", "3e", 0.8456, 0, 0], ["O", "6g", 0.0096, 0.177, 0.7189], ["O", "6g", 0.1623, 0.5155, 0.2456], ["O", "6g", 0.1754, 0.684, 0.961], ["O", "6g", 0.1739, 0.6871, 0.5273]], "relaxed_in": "r²SCAN", "starting_structure": "a calculated one from the Materials Project"}, "ground_state": {"method": "r²SCAN", "program": "dft", "energy_above_hull_meV_per_atom": 0, "magnetic_order": "antiferromagnetic"}, "notes_on_the_results": {"notes": ["At Ru1 the calculation gives a contact hyperfine field of size 48.2 T.", "At Ru2 the calculation gives a contact hyperfine field of size 46.4 T.", "At Ru3 the calculation gives a contact hyperfine field of size 45.9 T.", "By Löwdin's projections, Ru1's d orbitals hold 6.04 electrons, and dxy + dx²−y² − (dxz + dyz)/2 − dz² is −0.03, with z along the axis of Vzz; Ru2's d orbitals hold 6.04 electrons, and dxy + dx²−y² − (dxz + dyz)/2 − dz² is −0.03, with z along the axis of Vzz; Ru3's d orbitals hold 6.04 electrons, and dxy + dx²−y² − (dxz + dyz)/2 − dz² is −0.03, with z along the axis of Vzz. These counts move charge from anions to cations, so they compare only between sites with like neighbours, and to about 0.03 electron. A positive imbalance makes Vzz more positive, but uneven p orbitals, which aren't counted, often outweigh it.", "The remaining notes are on the crystal's structure and ground state.", "Without a U, the gap in r²SCAN of a compound with moments on an open d shell can be several times too narrow.", "The ground state leaves out spin–orbit coupling, which is strong on Ru, and can change or remove the moments, and with them the order and any gap."]}, "run_times": {"this_property": ["r²SCAN single point with electric field gradients (45 atoms, 80 k-points, spin-polarised): 65 s on 16 vCPUs (AMD EPYC).", "r²SCAN single point (45 atoms, 80 k-points, spin-polarised): 1.9 min on 16 vCPUs (AMD EPYC).", "Together these used 47 vCPU-minutes."]}}